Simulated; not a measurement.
{"formula": "TlI", "space_group": "Pm-3m", "property": "the optical frequencies, with the atoms that move in each", "method": {"name": "lattice dynamics at Γ, starting from the crystal as relaxed in OFR2", "program": "VASP 6.6.1", "run_in": "OFR2", "as_run": ["VASP calculated the vibrations at Γ from displacements in OFR2, for the relaxed crystal."], "in_general": "The harmonic frequencies at the zone centre of the primitive cell are calculated in the ground state's own method and magnetic order, for a metal or an insulator. They leave out the longitudinal shift, anharmonicity and the rest of the zone, so they can't show that a crystal is stable. Against 15 or more crystals' measurements, r²SCAN's and HSE06's highest frequency was typically 2 or 3% off, more if soft. Our DFT code gives the force constants, or VASP the forces on displaced atoms, from which our own scripts take them. The scripts impose the crystal's symmetry and the acoustic sum rule, and find the modes."}, "notes": ["VASP calculated the vibrations at Γ from displacements in OFR2, for the relaxed crystal."], "values": {"lowest_optical_vibration_at_Γ_in_cm⁻¹": 30, "highest_vibration_at_Γ_without_the_longitudinal_shift_in_cm⁻¹": 30}, "structure": {"cell": {"a": 4.164}, "sites": [["Tl", "1a", 0, 0, 0], ["I", "1b", 0.5, 0.5, 0.5]], "relaxed_in": "OFR2", "starting_structure": "a calculated one from the Materials Project"}, "notes_on_the_results": {"notes": ["Optical vibrations at Γ in cm⁻¹: 30 (×3). Its kinetic energy is 62% I and 38% Tl. In a polar crystal these are the transverse frequencies.", "Each element's frequency in cm⁻¹, if one of its atoms moved in every primitive cell, all in step, with the other atoms held, as a root mean square over sites and directions: Tl 18 and I 23. The root mean square of all the frequencies at Γ, with the three acoustic ones as zero, is 21 cm⁻¹."]}, "run_times": {"this_calculation": ["VASP, OFR2 forces in one displaced cell for Γ phonons, 2 runs (2 atoms, 256 k-points): 27 to 35 s each on 16 vCPUs."]}}